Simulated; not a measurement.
{"reaction": "Si(OMe)3(Me-amd) → Si(OMe)3 + Me-amd", "what": "Loss of Me-amd from (N,N'-dimethylacetamidinato)trimethoxysilane as a radical, in the gas", "ligands": {"OMe": "methoxo", "Me-amd": "N,N'-dimethylacetamidinato"}, "about": "Each species is calculated as one uncharged molecule in vacuum, in its lowest form found, whatever its form in a real solid, liquid or vapour. Molecules are chosen to fill series, and some have never been made.", "series": ["Loss of X from Si(OMe)3X as a radical, in the gas", "Loss of Me-amd from Si(Me-amd)Z3 as a radical, in the gas"], "method": {"program": "The DFT code, in Gaussian basis sets, with all electrons and scalar relativity (X2C).", "structures": "Shapes, conformers and spins were searched with the learned potential OrbMol-v2. The lowest few of each spin were then relaxed in PBE0-D3(BJ), which also gave the harmonic vibrations. That used x2c-TZVPPall on C and H, and the energies' basis on other atoms.", "energies": "Single points on those structures, each with a search for lower electronic states, in x2c-TZVPPall (quadruple zeta from K on) with added diffuse functions, and with no counterpoise correction. Open shells are unrestricted, and so is a singlet where that lowers it. Each species has the spin that is lowest in ωB97M-V, which is the main method. ωB97M(2) is a double hybrid.", "CCSD(T)": "On restricted Hartree–Fock orbitals, in x2c-TZVPPall, plus MP2's change on going to x2c-QZVPPall with added diffuse functions. Hf to Hg instead have cc-pwCVTZ-PP and cc-pwCVQZ-PP, with core potentials. The valence is correlated, with any shells just under it, and the rest is frozen. It isn't extrapolated to a complete basis. Where CCSD(T)'s reference wasn't Hartree–Fock's lowest determinant, both runs of MP2 kept that reference, by maximum overlap. ", "thermal_terms": "An ideal gas at 1 bar, of rigid rotors with PBE0-D3(BJ)'s unscaled harmonic vibrations. The entropy of modes under about 100 cm⁻¹ is damped by Grimme's formula. Only one conformer counts, so entropies and free energies of floppy molecules are rough. All the methods share these terms, and the spin–orbit shift.", "charges_and_bond_orders": "Intrinsic charges and spin populations come from the DFT code's own form of intrinsic atomic orbitals, and bond orders are Wiberg–Mayer indices in similar orbitals.", "spin_orbit_coupling": "Only degenerate radicals' first-order lowering is counted, from their PBE0 orbitals, or for a free atom from the DFT code's built-in PBE atom."}, "check_against_measurements": "This reaction counts as unchecked, as the check had too few cases like it. On 36 measured main-group bond enthalpies (nearly all to H, halogens or alkyls, and none of them to Ga or In), ωB97M-V is off by a mean of 10 kJ/mol (3.1%), and passes the marks that were set beforehand.", "check_of_the_search": "Of 139 random reactions that were searched again, with 2.5 times the effort and other random starts, 0 of 263 species and 2 of 32 saddles came out over 4 kJ/mol lower. The largest fall in a barrier was 41 kJ/mol (13%). The reaction enthalpies moved by a mean of 0.1 kJ/mol (0.04%). That leaves out 1 whose repeat hadn't ended.", "doubts": ["Some of these results are doubtful; see the notes after them."], "products_less_reactants": {"enthalpy_at_298_K_kJ_per_mol": {"ωB97M-V": 440.1, "PBE0-D3(BJ)": 408.6, "r²SCAN-D4": 393.6, "ωB97M(2)": 437.3, "CCSD(T)": 434.5}, "agreement": "The 5 values agree on its sign. They span 47 kJ/mol, or 11% of ωB97M-V's.", "its_parts_kJ_per_mol": {"ωB97M-V electronic energy": 455.3, "spin–orbit shift": 0.0, "PBE0-D3(BJ) zero-point energy": -17.4, "heating to 298 K": 2.2}, "PBE0-D3(BJ)_entropy_at_298_K_J_per_mol_K": 209, "ωB97M-V_Gibbs_energy_at_1_bar_kJ_per_mol": {"298 K": 378, "500 K": 334, "700 K": 292}, "D3(BJ)_dispersion's_part_of_PBE0's_value_kJ_per_mol": 25.3}, "the_broken_bond_in_PBE0-D3(BJ)": {"ligand": "Me-amd", "binds": "by 1 of its 2 possible donor atoms", "distances_Å": {"Si–N": [1.75, 2.677]}, "sum_of_those_bonds'_orders": 0.81, "relaxed_force_constant_N_per_m": 366, "ligand's_intrinsic_charge_e": -0.37, "ligand's_Bader_charge_e": -0.76, "electronic_energy_to_part_the_unrelaxed_fragments_kJ_per_mol": 461, "their_relaxation_afterwards_kJ_per_mol": {"the rest": -9, "the ligand": -29}}, "ceilings_on_the_rate": {"method": "A rough ceiling, as no path was searched: the equilibrium constant, times the rate at which the two products would rejoin if every collision of hard spheres 5 Å across did so, and at most kT/h. A barrier to rejoining, a change of spin or the need to line up makes the real rate lower, perhaps by powers of ten. It's the forward rate alone, in the high-pressure limit, so a small molecule at a reactor's pressure can be far slower, and a surface far faster. The rates aren't checked against measurements, and an error of 10 kJ/mol changes one 8-fold at 300 °C. The methods share their entropies, whose error can be tenfold too, and isn't in the spread.", "200 °C": {"log10_of_the_rate_per_s": {"ωB97M-V": -27.8, "PBE0-D3(BJ)": -24.4, "r²SCAN-D4": -22.7, "ωB97M(2)": -27.5, "CCSD(T)": -27.2}, "spread_across_methods_in_powers_of_ten": 5.1, "in_ωB97M-V": {"set_by": "the products' parting", "ΔH_kJ_per_mol": 439, "log10_of_the_prefactor_of_exp(−ΔH/RT)_per_s": 20.6}}, "300 °C": {"log10_of_the_rate_per_s": {"ωB97M-V": -19.4, "PBE0-D3(BJ)": -16.5, "r²SCAN-D4": -15.1, "ωB97M(2)": -19.1, "CCSD(T)": -18.9}, "spread_across_methods_in_powers_of_ten": 4.2, "in_ωB97M-V": {"set_by": "the products' parting", "ΔH_kJ_per_mol": 438, "log10_of_the_prefactor_of_exp(−ΔH/RT)_per_s": 20.6}}, "400 °C": {"log10_of_the_rate_per_s": {"ωB97M-V": -13.4, "PBE0-D3(BJ)": -11.0, "r²SCAN-D4": -9.8, "ωB97M(2)": -13.2, "CCSD(T)": -13.0}, "spread_across_methods_in_powers_of_ten": 3.6, "in_ωB97M-V": {"set_by": "the products' parting", "ΔH_kJ_per_mol": 437, "log10_of_the_prefactor_of_exp(−ΔH/RT)_per_s": 20.5}}}, "species": [{"species": "Si(OMe)3(Me-amd)", "name": "(N,N'-dimethylacetamidinato)trimethoxysilane", "formula": "C7H18N2O3Si", "spin": "singlet", "starts_relaxed": {"by the learned potential": 40, "by DFT, until clearly higher": 3}, "in_PBE0-D3(BJ)": {"bonds_to_the_centre": [{"ligand": "OMe", "count": 2, "distances_Å": {"Si–O": 1.638}, "bond_order": 0.74, "relaxed_force_constant_N_per_m": 457, "ligand's_intrinsic_charge_e": -0.46}, {"ligand": "OMe", "count": 1, "distances_Å": {"Si–O": 1.621}, "bond_order": 0.79, "relaxed_force_constant_N_per_m": 491, "ligand's_intrinsic_charge_e": -0.44}, {"ligand": "Me-amd", "count": 1, "binds": "by 1 of its 2 possible donor atoms", "distances_Å": {"Si–N": [1.75, 2.677]}, "sum_of_those_bonds'_orders": 0.81, "relaxed_force_constant_N_per_m": 366, "ligand's_intrinsic_charge_e": -0.37}], "angles_degrees": {"N–Si–O": [100, 115, 118], "O–Si–O": [105, 108, 110]}, "centre's_charge_e": {"intrinsic": 1.74, "Bader": 3.24}, "dipole_moment_D": 2.62, "highest_filled_level_eV": -6.26, "orbital_gap_eV": 5.95, "zero_point_energy_kJ_per_mol": 687.1, "entropy_at_298_K_J_per_mol_K": 579, "strongest_harmonic_infrared_bands_[cm⁻¹,km/mol]": [[840, 217], [1149, 307], [1163, 234], [1218, 227], [1732, 308]], "atoms_Å": "Si 0.000 0.000 0.000; C 2.518 0.544 -0.686; O 1.507 0.572 0.294; H 2.220 1.100 -1.581; H 2.756 -0.483 -0.977; H 3.412 1.008 -0.269; C -0.661 -2.288 -1.296; O 0.216 -1.527 -0.499; H -1.283 -2.928 -0.668; H -1.313 -1.651 -1.895; H -0.060 -2.914 -1.959; C -1.493 1.977 -1.051; O -0.680 0.845 -1.219; H -1.744 2.366 -2.039; H -2.419 1.717 -0.531; H -0.981 2.767 -0.491; C -3.847 -1.238 0.552; N -2.507 -0.720 0.600; C -2.027 -0.203 1.664; C -2.731 -0.053 2.977; N -0.737 0.262 1.565; C -0.059 0.837 2.708; H -4.608 -0.467 0.724; H -4.020 -2.044 1.276; H -4.029 -1.652 -0.440; H -2.814 1.001 3.249; H -3.730 -0.479 2.936; H -2.172 -0.546 3.774; H -0.592 1.709 3.099; H 0.058 0.114 3.522; H 0.931 1.155 2.398"}}, {"species": "Si(OMe)3", "name": "trimethoxosilicon", "formula": "C3H9O3Si", "spin": "doublet", "⟨S²⟩_in_ωB97M-V": 0.751, "starts_relaxed": {"by the learned potential": 32, "by DFT, until clearly higher": 2}, "in_PBE0-D3(BJ)": {"bonds_to_the_centre": [{"ligand": "OMe", "count": 3, "distances_Å": {"Si–O": 1.635}, "bond_order": 0.82, "relaxed_force_constant_N_per_m": 456, "ligand's_intrinsic_charge_e": -0.45}], "angles_degrees": {"O–Si–O": [108]}, "centre's_charge_e": {"intrinsic": 1.34, "Bader": 2.45}, "centre's_intrinsic_spin_population": 0.73, "dipole_moment_D": 0.55, "highest_filled_level_eV": -5.62, "orbital_gap_eV": 3.81, "zero_point_energy_kJ_per_mol": 335.6, "entropy_at_298_K_J_per_mol_K": 427, "strongest_harmonic_infrared_bands_[cm⁻¹,km/mol]": [[823, 181], [1141, 726], [1209, 246], [3029, 204], [3098, 80]], "atoms_Å": "Si 0.000 0.000 0.000; C 1.445 -1.307 1.879; O 1.193 -0.985 0.527; H 1.682 -0.411 2.458; H 2.299 -1.983 1.908; H 0.588 -1.808 2.337; C 0.248 -0.805 -2.572; O 0.193 0.224 -1.608; H 0.373 -0.341 -3.551; H 1.093 -1.473 -2.386; H -0.674 -1.394 -2.581; C -0.594 2.602 0.453; O 0.165 1.447 0.743; H -0.453 2.915 -0.584; H -1.661 2.433 0.629; H -0.255 3.400 1.113"}}, {"species": "Me-amd", "name": "the neutral radical of the N,N'-dimethylacetamidinato ligand", "formula": "C4H9N2", "smiles": "C[N]C(C)=NC", "spin": "doublet", "⟨S²⟩_in_ωB97M-V": 0.786}], "notes_on_the_results": {"doubts": ["The DFT code warned of Me-amd in CCSD(T) (reference not lowest), so that method's value is less sure."]}, "run_times": ["search over shapes, conformers and spins, with the learned potential OrbMol-v2, 3 runs (15 to 31 atoms): 38 to 337 s each on 4 vCPUs (AMD EPYC).", "PBE0-D3(BJ) relaxations and vibrations, in the DFT code (31 atoms): 294 s on 16 vCPUs (AMD EPYC).", "single points in four functionals, with PBE0's charges and bond orders, in the DFT code (31 atoms): 146 s on 16 vCPUs (AMD EPYC).", "PBE0-D3(BJ) relaxations and vibrations, in the DFT code (16 atoms): 60 s on 8 vCPUs (AMD EPYC).", "single points in four functionals, with PBE0's charges and bond orders, in the DFT code (16 atoms): 38 s on 8 vCPUs (AMD EPYC).", "PBE0-D3(BJ) relaxations and vibrations, in the DFT code (15 atoms): 69 s on 4 vCPUs (AMD EPYC).", "single points in four functionals, with PBE0's charges and bond orders, in the DFT code (15 atoms): 68 s on 4 vCPUs (AMD EPYC).", "CCSD(T) in a triple-zeta basis, and MP2 in a quadruple-zeta one, in the DFT code (31 atoms): 42 s on one H200.", "CCSD(T) in a triple-zeta basis, and MP2 in a quadruple-zeta one, in the DFT code, 3 runs (15 to 16 atoms): 464 to 532 s each on 16 vCPUs (AMD EPYC).", "PBE0-D3(BJ) single points of the two unrelaxed fragments, in the DFT code (16 atoms): 8 s on 8 vCPUs (AMD EPYC)."]}